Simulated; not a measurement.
{"formula": "CoNi2Pd", "space_group": "R3m", "property": "plasma frequency and Fermi velocity", "method": {"name": "r²SCAN", "program": "The DFT code and BoltzTraP2 26.3.1", "known_error": "In our tests on 28 metals, its plasma frequencies missed the measured ones by 13% in the median and were mostly too high, most of all in the magnets Fe and FeSn, at 1.7 and 2.6 times the measured."}, "notes": ["BoltzTraP2 interpolated the bands from 484 irreducible k-points. The sums over the Fermi surface are at 300 K, without spin–orbit coupling. The plasma frequency is Drude's, unscreened. All electrons are taken to have one mean free path λ, which isn't calculated. Correlations that make electrons heavier are left out.", "These are the figures of the magnetic order that is given, and can change much with that order.", "The remaining notes are on the crystal's structure and ground state.", "r²SCAN puts the magnetic metals Cr, Fe and Co too low in energy beside many of their compounds, so one that has been made can seem unstable, most of all where that element is among its competing phases.", "r²SCAN can give a metal moments that are too large, or that the real one lacks, and can choose the wrong order."], "values": {"plasma_frequency_eV": 6.39, "rms_fermi_velocity_1e5_m_per_s": 4.3, "resistivity_times_mean_free_path_1e-16_ohm_m2": 6.42, "lowest_plasma_frequency_eV": 5.14, "highest_plasma_frequency_eV": 6.94, "resistivity_times_mean_free_path_along_best_axis_1e-16_ohm_m2": 5.15, "resistivity_times_mean_free_path_along_worst_axis_1e-16_ohm_m2": 12.7, "spin_polarisation_of_current_percent": 34}, "structure": {"cell": {"a": 2.579, "c": 24.707}, "sites": [["Co", "3a", 0, 0, 0], ["Ni", "3a", 0, 0, 0.2553], ["Ni", "3a", 0, 0, 0.4112], ["Pd", "3a", 0, 0, 0.8332]], "relaxed_in": "r²SCAN", "starting_structure": "a calculated one from the Alexandria database"}, "ground_state": {"method": "r²SCAN", "program": "dft", "energy_above_hull_meV_per_atom": 87, "magnetic_order": "ferromagnetic"}, "notes_on_the_results": {"notes": ["The plasma frequency is 6.94 eV in the ab plane and 5.14 along c, with a root mean square of 6.39.", "The resistivity times λ is 5.15 × 10⁻¹⁶ Ω m² in the ab plane and 12.7 along c, with a harmonic mean of 6.42.", "The mean plasma frequency is 5.24 eV for the majority spin and 3.67 eV for the minority spin, which add in squares. In these sums the two spins have 0.17 and 0.84 states per eV and atom, with root-mean-square velocities of 8.66 and 2.70 × 10⁵ m/s. With one relaxation time, the current's spin polarisation is 34%, in favour of the majority spin."]}, "run_times": {"this_property": ["r²SCAN single point with band energies, 3 runs (4 atoms, 5,400 k-points, spin-polarised): from 33 s (bands at 320 k-points) to 45 s (bands at 484 k-points) on 16 vCPUs (Intel Xeon), summing to 2.0 min.", "BoltzTraP2, band interpolation and Boltzmann transport, 2 runs (4 atoms, 14 bands): 29 s (484 irreducible k-points) and 30 s (170 irreducible k-points) on 4 vCPUs (AMD EPYC).", "Together these used 36 vCPU-minutes."]}}